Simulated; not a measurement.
{"formula": "Na3Mn2SbO6", "space_group": "C2/m", "property": "refractive index and optical absorption", "method": {"name": "r²SCAN+U by independent particles, moved to HSE06's gap, without excitons, local fields, phonons or spin–orbit coupling", "program": "dft", "known_error": "We have no test on magnets, and in our tests on 54 other crystals with direct gaps over 1.2 eV, it missed the refractive index measured below the gap by 3% on average."}, "notes": ["In a magnet one shift for all transitions is crude, and those within an ion's own shell, which colour many such crystals, are missing. If p, d or f levels of Sb form a band edge, spin–orbit coupling mixes them, which can brighten a weak or forbidden transition, though not one that parity forbids, and can shrink the spread between polarisations.", "The onsets share the error of HSE06's gap. In our tests on eight chalcogenides of divalent manganese, HSE06 missed the measured gap by 0.3 eV on average, and was about 1 eV too narrow in the one oxide.", "The remaining notes are on the crystal's structure and ground state.", "In our tests on oxides of divalent Mn or Ni, the gap in r²SCAN with a U was mostly too narrow, by up to 1.8 eV.", "r²SCAN+U can choose the wrong magnetic order, or give one to a crystal that really has none."], "values": {"refractive_index_at_long_wavelengths": 1.82, "electronic_permittivity": 3.31, "refractive_index_at_589_nm": 1.85, "refractive_index_at_589_nm_by_polarisation": {"perpendicular to the ab plane": 1.8, "along b": 1.88, "along a": 1.88}, "birefringence_at_long_wavelengths": 0.074, "birefringence_at_589_nm": 0.084, "abbe_number": null, "onset_of_direct_absorption_at_1_per_μm_eV": 3.89, "onset_above_band_gap_eV": 1.16, "onset_of_direct_absorption_at_10_per_μm_eV": 5.42, "direct_absorption_at_589_nm_per_μm": 0, "efficiency_of_an_ideal_solar_cell_0.5_μm_thick_by_direct_absorption_percent": 1.6}, "structure": {"cell": {"a": 5.502, "b": 9.498, "c": 5.689, "beta": 109.13}, "sites": [["Na", "2a", 0, 0, 0], ["Na", "4g", 0, 0.3285, 0], ["Mn", "4h", 0, 0.1663, 0.5], ["Sb", "2d", 0, 0.5, 0.5], ["O", "4i", 0.2651, 0, 0.7063], ["O", "8j", 0.2224, 0.3471, 0.7102]], "relaxed_in": "r²SCAN+U (U = 1.7 eV on Mn)", "starting_structure": "a measured one from the Crystallography Open Database"}, "ground_state": {"method": "r²SCAN+U", "program": "dft", "energy_above_hull_meV_per_atom": 0, "magnetic_order": "antiferromagnetic"}, "notes_on_the_results": {"notes": ["Every transition is moved up by 0.92 eV, which makes the least direct gap 2.73 eV, as in HSE06. That is also its band gap.", "The transition across r²SCAN+U's least direct gap, at Γ, is forbidden or nearly so: its Kane energy 2|p|²/m is under 0.01 eV. The first transition at that point whose mean Kane energy is 1 eV or more lies 1.79 eV higher.", "Direct absorption that is under 1 per μm, but can still matter in a thick piece, begins at the least direct gap of 2.73 eV.", "Some polarisation reaches 1 per μm at 3.64 eV, and at 4.34 eV all of them do, a spread of 0.69 eV. The first polarisation lies along a and the last nearly perpendicular to the ab plane, 86° apart.", "Up to 10 eV, the mean ε₂, smoothed, has peaks of 2.3 at 6.6 eV, 3.4 at 8.6 eV and 3.5 at 9.3 eV.", "The mean index rises by 0.0271 from 656 to 486 nm, for an Abbe number of 31.5, which doesn't count, since the crystal absorbs at or near those wavelengths.", "Sunlight (AM1.5G) offers 3.7 mA/cm² above the band gap of 2.73 eV, of which a film 500 nm thick on a mirror, with no reflection at its front, absorbs 0.7. With only the radiative loss of a perfect absorber with that gap, a film's efficiency would be 1.6%."]}, "run_times": {"this_property": ["HSE06 single point with band energies (12 atoms, 63 k-points, bands at 6 k-points, spin-polarised): 53 s on 16 vCPUs (AMD EPYC).", "r²SCAN+U single point with independent-particle optics, 2 runs (12 atoms, 256 k-points, spin-polarised): 34 s (1 k-point for the optics, 27 empty bands) and 3.8 min (43 empty bands) on 16 vCPUs (AMD EPYC).", "Together these used 84 vCPU-minutes."]}}